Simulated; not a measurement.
{"title": "The residual resistivity of Ta (bcc) with Si on sites of Ta, 6.0 for each 100 of all its sites", "composition, at.%": {"Ta": 94.0, "Si": 6.0}, "the perfect crystal": "Ta (bcc), Im-3m (229)", "series": ["The residual resistivity of Ta (bcc) with Si on sites of Ta", "The residual resistivity of Ta (bcc) with defects, about 6 for each 100 of all the crystal's sites", "The residual resistivity of metals with Si on sites of the host, about 6 for each 100 of all the crystal's sites"], "method": "The Kubo–Greenwood formula, summed by our own script on the levels and velocities of plane-wave PAW DFT in VASP 6.6.1, in r²SCAN, PBEsol and LDA, all on structures that PBEsol relaxed at 400 eV on 2×2×2 k-points. Each method has one self-consistent run on each cell, on 8 other inequivalent k-points, at 400 eV, with a Gaussian smearing of 0.1 eV and the PBE PAW datasets Si and Ta. The runs have no spin, and no moments were tried. A periodic cell conducts perfectly by itself, so each one's conductivity, as a mean over directions, was summed with an added scattering rate η of 0.1 to 0.5 eV (a Lorentzian's half width), and fitted to 1/(ρ + aη) + cη. The result is the cells' mean ρ, and the extrapolation is our own. The atoms are at rest, so it leaves out phonons, as well as grain boundaries, surfaces, spin–orbit coupling and localisation beyond the cell.", "structures found by": "Three supercells of different shapes each had 200 Ta sites. In each, 12 random Ta atoms were replaced by Si. Each cell was shaken and relaxed on the learned potential PET-MAD, and PBEsol then relaxed its atoms and its cell. The disorder is frozen in, and wasn't annealed. We didn't calculate whether the crystal would hold so much, or would hold it in this form, so a real film may instead have other defects, clusters or a second phase.", "our tests": "We compared about 680 of our results with about 3 defects for each 100 sites, in PBEsol, with the dilute limit by another method and program, which they needn't match exactly. In hosts with ample carriers, about 530 defects with no spin gave a median of 0.99 times that limit, with four fifths between 0.78 and 1.22 times, and all between 0.3 and 2.5. Another 70 weak scatterers, whose limit is under 5 µΩ·cm, gave 0.8 to 2.3 times, and 34 that were run with spin 0.2 to 1.9. In semimetals and other hosts with few carriers, 46 gave 0.1 to 3.3 times. That leaves out the cases that we call unresolved and ten whose guests lay in another place, and no larger amount was compared. The functionals share these errors, so their spread is no bound on them.", "lab check": "This method narrowly passed its lab check on crystals. r²SCAN (or PBEsol, for three with moments) was off by a factor of 1.32 on average, where our limit for passing is 1.35, against the measured residual resistivities of 21 crystals with 2 to 26% of vacancies or solutes. It gave 0.6 to 1.3 times the measured value, but 3.5 times for one nitride whose perfect crystal is unstable. It put in the right order all ten pairs that differ only in amount, and whose measured values differ by over 20%. None had interstitials or exchanged atoms, and none was of NiAl, TiN, Ru, Mo, Rh or Ir.", "results": {"r²SCAN": {"the residual resistivity, in µΩ·cm": 32.2, "the same from each cell alone, µΩ·cm": [31.6, 31.0, 34.1], "the same from η of 0.2 to 0.6 eV, µΩ·cm": 32.9, "the same for the perfect crystal, which should give zero, µΩ·cm": 0.0, "states at the Fermi level, per eV and atom": 1.1, "the perfect crystal's states there": 1.2}, "PBEsol": {"the residual resistivity, in µΩ·cm": 31.4, "the same from each cell alone, µΩ·cm": [31.7, 29.9, 32.5], "the same from η of 0.2 to 0.6 eV, µΩ·cm": 32.1, "the same for the perfect crystal, which should give zero, µΩ·cm": 0.0, "states at the Fermi level, per eV and atom": 1.1, "the perfect crystal's states there": 1.3}, "LDA": {"the residual resistivity, in µΩ·cm": 30.8, "the same from each cell alone, µΩ·cm": [31.7, 29.2, 31.6], "the same from η of 0.2 to 0.6 eV, µΩ·cm": 31.6, "the same for the perfect crystal, which should give zero, µΩ·cm": 0.0, "states at the Fermi level, per eV and atom": 1.1, "the perfect crystal's states there": 1.3}}, "the methods' range, as % of their mean": 4, "the resistivity over the number of defects for each 100 of all the sites, µΩ·cm": {"r²SCAN": 5.4, "PBEsol": 5.2, "LDA": 5.1}, "each element's rough share of the states at the Fermi level within the atoms' spheres, in r²SCAN, %": {"Ta": 100, "Si": 0}, "the relaxed cells, in PBEsol": {"density, g/cm³": 16.5, "the perfect crystal's density, g/cm³": 17.1, "swelling over the perfect crystal with as many sites, % by volume (unsure by 0.5 points or more)": -1.5, "the largest principal strain of any cell against the perfect crystal, at equal volumes, % (unsure by up to 2 points)": 0.6, "rms move of the atoms from their sites, Å": 0.07, "shortest and typical distance from an atom of the first element to the nearest of the second, Å": {"Si–Si": [3.08, 3.76], "Si–Ta": [2.65, 2.73], "Ta–Ta": [2.71, 2.8]}}, "the first cell": {"vectors, Å": [[-3.267, -6.522, -13.031], [3.257, -13.023, 6.507], [-14.647, -1.629, 4.872]], "atoms, Å": [["Si", -4.93, -17.93, -4.95], ["Si", -8.13, -17.93, 1.68], ["Si", -1.75, -14.79, -1.74], ["Si", 0.14, -12.89, 0.13], ["Si", -9.78, -10.0, -0.03], ["Si", -9.84, -6.27, -0.01], ["Si", -9.81, -13.04, 6.49], ["Si", -1.68, -4.89, -1.88], ["Si", -0.03, -9.77, 3.17], ["Si", -4.92, -8.17, 4.87], ["Si", -1.68, -4.91, 1.85], ["Si", -11.29, -4.94, 4.85], ["Ta", -9.77, -19.56, -3.27], ["Ta", -8.14, -17.92, -4.92], ["Ta", -6.52, -16.29, -6.56], ["Ta", -6.53, -19.53, -3.28], ["Ta", -3.27, -16.3, -6.51], ["Ta", -1.63, -14.68, -8.16], ["Ta", -1.65, -17.93, -4.92], ["Ta", -14.65, -14.67, -4.92], ["Ta", -13.0, -13.03, -6.55], ["Ta", -14.66, -17.93, -1.64], ["Ta", -13.03, -16.3, -3.27], ["Ta", -11.39, -14.69, -4.9], ["Ta", -9.8, -13.04, -6.55], ["Ta", -8.15, -11.41, -8.14], ["Ta", -6.56, -9.75, -9.76], ["Ta", -4.91, -8.17, -11.4], ["Ta", -13.0, -19.58, -0.01], ["Ta", -11.4, -17.92, -1.65], ["Ta", -9.76, -16.29, -3.27], ["Ta", -8.15, -14.67, -4.93], ["Ta", -6.53, -13.05, -6.55], ["Ta", -4.89, -11.44, -8.19], ["Ta", -3.26, -9.77, -9.79], ["Ta", -8.16, -17.92, -1.64], ["Ta", -6.52, -16.31, -3.27], ["Ta", -4.91, -14.68, -4.92], ["Ta", -3.26, -13.06, -6.52], ["Ta", -1.63, -11.42, -8.17], ["Ta", -4.91, -17.93, -1.64], ["Ta", -3.32, -16.35, -3.32], ["Ta", -1.65, -14.68, -4.88], ["Ta", -0.03, -16.28, -3.26], ["Ta", -16.29, -9.85, -6.57], ["Ta", -14.66, -8.17, -8.16], ["Ta", -14.66, -11.42, -4.93], ["Ta", -13.02, -9.77, -6.52], ["Ta", -11.41, -8.15, -8.14], ["Ta", -14.65, -14.67, -1.62], ["Ta", -13.05, -13.05, -3.29], ["Ta", -11.41, -11.4, -4.88], ["Ta", -9.79, -9.78, -6.51], ["Ta", -8.16, -8.13, -8.14], ["Ta", -6.54, -6.52, -9.79], ["Ta", -13.02, -16.29, 0.02], ["Ta", -11.41, -14.66, -1.64], ["Ta", -9.77, -13.05, -3.29], ["Ta", -8.14, -11.41, -4.89], ["Ta", -6.52, -9.79, -6.52], ["Ta", -4.89, -8.16, -8.14], ["Ta", -3.28, -6.52, -9.78], ["Ta", -11.4, -17.93, 1.63], ["Ta", -9.77, -16.32, 0.02], ["Ta", -8.17, -14.66, -1.62], ["Ta", -6.49, -13.07, -3.29], ["Ta", -4.89, -11.39, -4.88], ["Ta", -3.26, -9.8, -6.53], ["Ta", -16.27, -9.78, -3.28], ["Ta", -6.53, -16.3, -0.01], ["Ta", -4.87, -14.68, -1.66], ["Ta", -3.25, -13.03, -3.25], ["Ta", -1.64, -11.42, -4.86], ["Ta", -3.27, -16.29, -0.02], ["Ta", -0.05, -13.06, -3.22], ["Ta", -0.03, -16.27, -0.03], ["Ta", -14.65, -8.16, -4.89], ["Ta", -13.02, -6.52, -6.49], ["Ta", -14.65, -11.4, -1.63], ["Ta", -13.02, -9.77, -3.27], ["Ta", -11.38, -8.12, -4.83], ["Ta", -9.8, -6.51, -6.51], ["Ta", -13.04, -13.04, 0.02], ["Ta", -11.43, -11.44, -1.65], ["Ta", -9.77, -9.78, -3.22], ["Ta", -8.16, -8.15, -4.85], ["Ta", -6.54, -6.5, -6.52], ["Ta", -4.91, -4.88, -8.16], ["Ta", -13.07, -16.27, 3.27], ["Ta", -11.42, -14.66, 1.64], ["Ta", -9.77, -13.01, -0.01], ["Ta", -8.12, -11.44, -1.67], ["Ta", -6.53, -9.78, -3.24], ["Ta", -4.91, -8.16, -4.9], ["Ta", -3.26, -6.51, -6.53], ["Ta", -9.79, -16.26, 3.24], ["Ta", -8.14, -14.65, 1.63], ["Ta", -6.51, -13.05, -0.02], ["Ta", -4.87, -11.4, -1.63], ["Ta", -3.26, -9.77, -3.25], ["Ta", -1.64, -8.15, -4.89], ["Ta", -6.51, -16.28, 3.23], ["Ta", -4.87, -14.65, 1.6], ["Ta", -3.25, -13.07, -0.06], ["Ta", -1.59, -11.4, -1.57], ["Ta", -14.63, -11.39, 1.64], ["Ta", -1.6, -14.6, 1.56], ["Ta", 1.61, -14.64, 1.61], ["Ta", -16.28, -6.51, -3.27], ["Ta", -14.64, -8.15, -1.61], ["Ta", -13.02, -6.51, -3.24], ["Ta", -12.98, -9.79, 0.0], ["Ta", -11.29, -8.14, -1.53], ["Ta", -9.77, -6.52, -3.21], ["Ta", -8.17, -4.9, -4.86], ["Ta", -13.06, -13.04, 3.27], ["Ta", -11.4, -11.41, 1.66], ["Ta", -8.22, -8.14, -1.51], ["Ta", -6.52, -6.51, -3.25], ["Ta", -4.89, -4.87, -4.91], ["Ta", -11.41, -14.64, 4.89], ["Ta", -9.78, -13.04, 3.28], ["Ta", -8.14, -11.42, 1.64], ["Ta", -6.53, -9.78, 0.0], ["Ta", -4.89, -8.14, -1.64], ["Ta", -3.29, -6.54, -3.3], ["Ta", -1.62, -4.89, -4.85], ["Ta", -9.78, -16.24, 6.5], ["Ta", -8.12, -14.64, 4.9], ["Ta", -6.49, -13.03, 3.25], ["Ta", -4.88, -11.38, 1.61], ["Ta", -3.23, -9.73, 0.0], ["Ta", -1.62, -8.1, -1.64], ["Ta", -4.88, -14.67, 4.86], ["Ta", -3.24, -13.0, 3.22], ["Ta", -1.63, -11.4, 1.56], ["Ta", 0.03, -9.75, 0.06], ["Ta", -1.61, -14.63, 4.84], ["Ta", 0.01, -12.96, 3.19], ["Ta", -12.94, -12.95, 6.54], ["Ta", -14.66, -4.88, -1.62], ["Ta", -14.59, -8.15, 1.59], ["Ta", -12.97, -6.48, 0.0], ["Ta", -11.43, -4.84, -1.69], ["Ta", -13.02, -9.73, 3.26], ["Ta", -11.3, -8.14, 1.53], ["Ta", -8.12, -4.88, -1.63], ["Ta", -6.5, -3.24, -3.28], ["Ta", -11.36, -11.37, 4.87], ["Ta", -9.75, -9.75, 3.23], ["Ta", -8.22, -8.14, 1.49], ["Ta", -6.47, -6.5, 0.0], ["Ta", -4.85, -4.88, -1.66], ["Ta", -3.29, -3.23, -3.32], ["Ta", -11.38, -14.65, 8.14], ["Ta", -8.14, -11.41, 4.88], ["Ta", -6.52, -9.76, 3.22], ["Ta", -4.88, -8.14, 1.62], ["Ta", -3.16, -6.41, -0.02], ["Ta", -8.13, -14.65, 8.11], ["Ta", -6.49, -13.0, 6.49], ["Ta", -4.87, -11.37, 4.85], ["Ta", -3.26, -9.74, 3.24], ["Ta", -1.63, -8.1, 1.63], ["Ta", -0.11, -6.36, -0.01], ["Ta", -3.24, -13.02, 6.49], ["Ta", -1.61, -11.38, 4.85], ["Ta", 0.0, -13.03, 6.49], ["Ta", 1.61, -11.37, 4.85], ["Ta", -14.62, -4.87, 1.63], ["Ta", -13.01, -6.49, 3.24], ["Ta", -11.42, -4.85, 1.69], ["Ta", -9.78, -3.3, -0.01], ["Ta", -13.02, -9.74, 6.49], ["Ta", -11.4, -8.09, 4.82], ["Ta", -9.73, -6.51, 3.2], ["Ta", -8.12, -4.87, 1.6], ["Ta", -6.45, -3.25, -0.02], ["Ta", -11.34, -11.37, 8.14], ["Ta", -9.75, -9.75, 6.49], ["Ta", -8.11, -8.15, 4.83], ["Ta", -6.51, -6.51, 3.23], ["Ta", -4.84, -4.9, 1.64], ["Ta", -3.19, -3.34, -0.01], ["Ta", -1.65, -1.65, -1.67], ["Ta", -9.77, -13.05, 9.76], ["Ta", -8.14, -11.43, 8.11], ["Ta", -6.51, -9.77, 6.48], ["Ta", -3.29, -6.56, 3.29], ["Ta", -0.2, -3.35, -0.01], ["Ta", -1.59, -8.16, 4.86], ["Ta", 0.02, -6.54, 3.25], ["Ta", -13.03, -3.29, 3.31], ["Ta", -13.02, -6.5, 6.48], ["Ta", -9.75, -3.25, 3.26], ["Ta", -8.13, -1.63, 1.59], ["Ta", -8.15, -4.88, 4.85], ["Ta", -6.5, -3.25, 3.25], ["Ta", -4.89, -1.61, 1.62], ["Ta", -0.02, -0.06, 0.0]]}, "run_times": ["relaxations with the learned potential PET-MAD, and not DFT, 4 runs (200 atoms): 35 to 104 s each on 4 vCPUs (AMD EPYC).", "PBEsol relaxation, in VASP, 5 runs (200 atoms): 259 to 2,627 s each on 32 vCPUs (AMD EPYC).", "r²SCAN single point with optical matrix elements, in VASP, 6 runs (200 atoms): 1,847 to 3,719 s each on 32 vCPUs (AMD EPYC, Intel Xeon).", "PBEsol single point with optical matrix elements, in VASP, 6 runs (200 atoms): 925 to 2,320 s each on 32 vCPUs (AMD EPYC, Intel Xeon).", "LDA single point with optical matrix elements, in VASP, 6 runs (200 atoms): 1,363 to 2,699 s each on 32 vCPUs (AMD EPYC, Intel Xeon)."]}